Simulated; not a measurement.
{"formula": "HfZr2C2", "space_group": "Immm", "property": "optical response and colour of a metal", "method": {"name": "r²SCAN", "program": "dft", "known_error": "In our tests on 21 metals, its reflectance near 633 nm missed the measured one by 4 percentage points in the median, but by 19 to 28 in copper, TiN and AuAl₂, and in an earlier test by 38 in VN."}, "notes": ["The spectrum is that of independent particles, without local fields or spin–orbit coupling. The free electrons' damping isn't calculated, but taken as 0.1 eV. The transitions between bands are smeared by 0.1 eV, and their lifetimes, which would smooth peaks and dips, are left out.", "A reflectance is a flat surface's at normal incidence, and the colour is that of its mirror reflection in daylight. They and ε are means over polarisations. The film is free-standing and has that mean ε, and the sunlight is AM1.5G. The sphere is far smaller than the wavelength, and a value for a range is a mean over photon energy. The dip is the lowest clear local minimum from 390 to 750 nm, and its place is only rough.", "The lowest plasmon is taken as the first energy at which ε₁ rises through zero with an ε₂ under 2, or under 5 if that zero is sharp. The strongest peak of energy loss can lie far higher. Over 8 eV ε₁ often grazes zero, so the plasmon can be many eV wide, and another zero could have counted. Its energy hasn't been tested against measurement."], "values": {"unscreened_plasma_energy_of_free_electrons_eV": 4.1, "least_unscreened_plasma_energy_over_polarisations_eV": 3.1, "polarisation_of_plasmon_and_onset": "along c", "lowest_plasmon_eV": 18.81, "interband_onset_eV": null, "reflectance_percent": {"450 nm": 36, "550 nm": 41, "633 nm": 47, "650 nm": 47}, "permittivity_at_633_nm": {"ε1": 1.7, "ε2": 15}, "dip_in_reflectance": {"wavelength_nm": 460, "reflectance_percent": 35}, "interband_ε2": {"0.5 eV": 26, "0.75 eV": 19, "1 eV": 17, "1.25 eV": 15, "1.5 eV": 15, "2 eV": 14, "3 eV": 10, "5 eV": 8.7}, "colour_CIELAB": {"L*": 71, "a*": 5, "b*": 7, "C*": 9}, "sunlight_absorbed_by_an_opaque_piece_percent": 52, "daylight_through_a_10_nm_film_percent": 37, "width_of_hyperbolic_range_eV": 0.0, "absorption_of_a_small_sphere_in_water_um2_per_um3": {"400 to 700 nm": 16, "700 to 1350 nm": 7.3}, "mean_interband_ε2_from_800_to_2500_nm": 17}, "structure": {"cell": {"a": 3.319, "b": 4.698, "c": 9.901}, "sites": [["Hf", "2a", 0, 0, 0], ["Zr", "4i", 0, 0, 0.3216], ["C", "4j", 0.5, 0, 0.1648]], "relaxed_in": "r²SCAN", "starting_structure": "a calculated one from the Alexandria database"}, "ground_state": {"method": "r²SCAN", "program": "dft", "energy_above_hull_meV_per_atom": 70, "magnetic_order": "none"}, "notes_on_the_results": {"notes": ["The free electrons' plasma energy is 4.10 eV (4.4 along a, 3.1 along b and 4.7 along c). The plasmon is given for light polarised along c, where the crystal conducts best. That polarisation's ε₁ first rises through zero at 1.59 eV, but with an ε₂ of 14 that is too damped to count as a plasmon. The lowest zero that is sharp, or has little loss, is the plasmon at 18.81 eV.", "Up to 8 eV, the mean ε₂ of the transitions between bands has a local peak of 11 at 3.2 eV. For light polarised along c, the ε₂ of the transitions between bands is already over 1 at 0.3 eV, the lowest energy that is looked at, so no onset is given. A clear window, in which it stays under 1 just above the plasmon, is looked for only where the plasmon lies under 5 eV.", "At 633 nm, depending on the polarisation, it reflects 45% along a, 48% along b and 47% along c, a contrast of 4 points by the unrounded values.", "The absorption of a small sphere of it in water has no strong, clear peak between 0.5 and 5 eV, but rises to 42 μm² per μm³ by 5 eV. The sphere's plasmon needs ε₁ near −3.5 and a small ε₂.", "From 5.97 eV to 7.87 eV, ε₁ is negative for one polarisation and positive for another, and that is the widest of several such stretches. But to count as hyperbolic it has to be larger in size than ε₂ in both, and no such range is 0.05 eV wide. Within that stretch it comes nearest at 6.64 eV, where ε is 0.42 + 6.7i along a, −1.5 + 7.1i along b and 1.4 + 6.6i along c."]}, "run_times": {"this_property": ["r²SCAN single point with independent-particle optics (5 atoms, 960 k-points, 480-point k-mesh for the optics, 70 bands, k·p interpolation between the k-points): 47 s on 4 vCPUs (AMD EPYC)."]}}